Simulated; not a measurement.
{"formula": "Ca2Pt3Sn5", "space_group": "Pnma", "property": "Bader charges", "method": {"name": "r²SCAN, with Bader's analysis of the density", "program": "our DFT code", "known_error": "In our tests on over 100 crystals, our DFT code's and VASP's mean charges of an element differed by 0.01 e in the median, and by about 0.3 e at most, in perchlorates, where our DFT code's match a calculation with all the electrons."}, "notes": ["Sites are numbered by element in the order of the structure's list, and are given only where an element's atoms differ by 0.05 e or more.", "A Bader charge is not an oxidation state: in a salt it's usually smaller, and in an alloy it also counts how the atoms share the space.", "Our own script averages the atoms' charges, and gives any maximum of the density on a bond between two like atoms of a non-metal or metalloid to those atoms.", "Electrons between the atoms, as in an electride, count as an atom's unless the density has a maximum there.", "The values leave out spin–orbit coupling."], "structure": {"cell": {"a": 7.417, "b": 4.47, "c": 26.569}, "sites": [["Ca", "4c", 0.2158, 0.25, 0.2266], ["Ca", "4c", 0.2481, 0.25, 0.9228], ["Pt", "4c", 0.2445, 0.25, 0.528], ["Pt", "4c", 0.4609, 0.25, 0.3574], ["Pt", "4c", 0.499, 0.25, 0.8003], ["Sn", "4c", 0.0393, 0.25, 0.0434], ["Sn", "4c", 0.0943, 0.25, 0.347], ["Sn", "4c", 0.1212, 0.25, 0.7977], ["Sn", "4c", 0.2899, 0.25, 0.6316], ["Sn", "4c", 0.4643, 0.25, 0.0431]], "relaxed_in": "r²SCAN", "starting_structure": "a calculated one from the Materials Project"}, "values": {"mean_charges_e": {"Ca": 1.39, "Pt": -1.46, "Sn": 0.32}, "charges_of_unlike_sites_e": {"Pt1": -1.39, "Pt2": -1.52, "Pt3": -1.49, "Sn1": 0.4, "Sn2": 0.26, "Sn3": 0.26, "Sn4": 0.46, "Sn5": 0.23}, "mean_basin_volumes_Å3": {"Ca": 13.6, "Pt": 26.6, "Sn": 22.6}}, "ground_state": {"method": "r²SCAN", "program": "our DFT code", "energy_above_hull_meV_per_atom": 0, "magnetic_order": "none"}, "run_times": {"this_property": ["Our DFT code, r²SCAN single point with Bader charges (40 atoms, 96 k-points): 97 s on 16 vCPUs (AMD EPYC)."]}}